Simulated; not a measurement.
{"formula": "FePt6Sn", "space_group": "P4/mmm", "property": "band gap", "method": {"name": "HSE06, without phonons or spin–orbit coupling", "program": "dft", "known_error": "In our tests HSE06 closed several narrow gaps, of up to 0.3 eV, and an optical one of 0.75 eV. A zero can also be false where the real crystal has a lower symmetry."}, "notes": ["The remaining notes are on the crystal's structure and ground state.", "r²SCAN puts the magnetic metals Cr, Fe and Co too low in energy beside many of their compounds, so one that has been made can seem unstable, most of all where that element is among its competing phases.", "r²SCAN can give a metal moments that are too large, or that the real one lacks, and can choose the wrong order."], "values": {"band_gap_eV": 0.0}, "structure": {"cell": {"a": 3.948, "c": 7.952}, "sites": [["Fe", "1a", 0, 0, 0], ["Pt", "1c", 0.5, 0.5, 0], ["Pt", "1d", 0.5, 0.5, 0.5], ["Pt", "4i", 0, 0.5, 0.2387], ["Sn", "1b", 0, 0, 0.5]], "relaxed_in": "r²SCAN", "starting_structure": "a calculated one from the Alexandria database"}, "ground_state": {"method": "r²SCAN", "program": "dft", "energy_above_hull_meV_per_atom": 8, "band_gap_eV": 0.0, "band_gap_with_spin_orbit_eV": 0.0, "magnetic_order": "antiferromagnetic"}, "run_times": {"this_property": ["HSE06 single point with band energies (16 atoms, 72 k-points, bands at 9 k-points, spin-polarised): 84 s on 16 vCPUs (AMD EPYC).", "HSE06 single point (16 atoms, 72 k-points, spin-polarised): 7.2 min on 16 vCPUs (AMD EPYC).", "Together these used 2.3 vCPU-hours."]}}